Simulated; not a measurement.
{"formula": "YVO4", "space_group": "I4_1/a", "property": "Seebeck coefficient against doping and temperature", "of": {"carriers": "holes"}, "method": {"name": "Boltzmann equation at a constant relaxation time, on r²SCAN's bands with spin–orbit coupling", "program": "The DFT code and BoltzTraP2 26.3.1", "known_error": "In our only tests with gaps over 1 eV in r²SCAN, on three oxides and TiCoSb, whose gaps reach 2.2 eV, it fell short of all 14 measured coefficients, typically by a third."}, "notes": ["BoltzTraP2 interpolated the bands from 135 k-points that symmetry leaves distinct, and misses further points near the edges by about 1 meV.", "Each mass is that of one parabolic band with as many holes and the same conductivity or Seebeck coefficient.", "The values without an axis are for grains of all orientations side by side.", "While one sign of carrier conducts, the coefficient depends on how the relaxation time changes with energy, and not on its length. The second set of values has scattering in proportion to the density of states, which in doped crystals missed measurements by more, nearly always falling short, and sometimes had the wrong sign.", "Doping only moves the Fermi level in the static crystal's bands, which is crude at 10²¹ per cm³. Phonon drag and polarons are left out, and whether the crystal can be so doped or so heated isn't calculated.", "The remaining notes are on the crystal's structure and ground state.", "A real form can lie above another if it is made at high pressure or temperature. DFT can also misrank two forms, as r²SCAN puts rutile above anatase, and hcp Co above bcc.", "In our tests on thirteen oxides of pentavalent V, the gap in r²SCAN was from 13% narrower than the measured one to 30% wider, and more often wider."], "caution": "Some of these results are doubtful; see the notes after them.", "structure": {"origin_choice": 2, "cell": {"a": 5.028, "c": 11.203}, "sites": [["Y", "4a", 0, 0.25, 0.125], ["V", "4b", 0, 0.25, 0.625], ["O", "16f", 0.1446, 0.0034, 0.2946]], "relaxed_in": "r²SCAN", "starting_structure": "a calculated one from the Open Quantum Materials Database"}, "values": {"net_doping_per_cm3": [1e+18, 1e+19, 1e+20, 1e+21], "seebeck_coefficient_microvolt_per_K": {"300 K": [723, 524, 329, 153], "600 K": [814, 616, 418, 226], "900 K": [856, 658, 460, 263]}, "seebeck_coefficient_with_scattering_by_density_of_states_microvolt_per_K": {"300 K": [656, 458, 264, 94], "600 K": [754, 556, 358, 171], "900 K": [808, 610, 412, 219]}, "seebeck_coefficient_by_axis_microvolt_per_K": {"a": {"300 K": [723, 525, 329, 155], "600 K": [816, 617, 419, 227], "900 K": [855, 656, 458, 261]}, "c": {"300 K": [719, 521, 324, 136], "600 K": [804, 606, 408, 216], "900 K": [871, 673, 475, 283]}}, "conductivity_over_relaxation_time_1e18_per_ohm_m_s": {"300 K": [0.0091, 0.091, 0.9, 8.5], "600 K": [0.0075, 0.075, 0.75, 7.1], "900 K": [0.0062, 0.062, 0.62, 5.9]}, "conductivity_over_relaxation_time_by_axis_1e18_per_ohm_m_s": {"a": {"300 K": [0.012, 0.12, 1.2, 11], "600 K": [0.01, 0.1, 1.0, 9.7], "900 K": [0.0084, 0.084, 0.84, 8.1]}, "c": {"300 K": [0.0029, 0.029, 0.29, 2.7], "600 K": [0.0022, 0.022, 0.22, 2.0], "900 K": [0.0018, 0.018, 0.18, 1.7]}}, "fermi_level_below_the_valence_band_top_eV": {"300 K": [-0.15, -0.09, -0.03, 0.05], "600 K": [-0.37, -0.25, -0.13, 0.0], "900 K": [-0.6, -0.43, -0.25, -0.06]}, "conductivity_mass_in_electron_masses": {"300 K": [3.1, 3.1, 3.1, 3.3], "600 K": [3.8, 3.8, 3.8, 3.9], "900 K": [4.5, 4.5, 4.6, 4.7]}, "seebeck_mass_in_electron_masses": {"300 K": [5.9, 5.9, 5.9, 6.3], "600 K": [6.0, 6.0, 6.0, 6.0], "900 K": [5.5, 5.5, 5.5, 5.4]}, "highest_power_factor_over_relaxation_time_1e10_W_per_m_K2_s": {"300 K": 20, "600 K": 36, "900 K": 41}, "doping_at_that_power_factor_per_cm3": {"300 K": 1e+21, "600 K": 1e+21, "900 K": 1e+21}, "seebeck_coefficient_at_that_power_factor_microvolt_per_K": {"300 K": 153, "600 K": 226, "900 K": 263}, "gap_of_these_bands_eV": 3.17}, "ground_state": {"method": "r²SCAN", "program": "dft", "energy_above_hull_meV_per_atom": 24, "magnetic_order": "none"}, "notes_on_the_results": {"notes": ["The bands have a gap of 3.17 eV, against a gap of 3.17 eV without spin–orbit coupling.", "Within 0.3 eV of their top, the valence bands have maxima at Γ (one valley, shared by 2 bands) and at a point near k = (0.55, 0.23, 0.01) (4 valleys, 0.25 eV lower). Here k is in the reciprocal axes of the conventional cell. Valleys with a barrier of under 15 meV between them count as one.", "The highest power factor is sought among the dopings of 10¹⁷ to 10²¹ per cm³ that give the coefficient the carriers' own sign, and leave the Fermi level within 0.5 eV of the gap. At 300, 600 and 900 K it is still rising at one of those limits.", "The remaining notes are on the crystal's structure and ground state.", "The crystal's relaxation began in space group C2/c with 12 atoms in the primitive cell, and ended within 0.03 Å of the higher symmetry of space group I4_1/a.", "The crystal lies 24 meV per atom above another structure of this formula, a measured one (COD 9009764) in space group I4_1/amd."]}, "run_times": {"this_property": ["r²SCAN+SOC single point with band energies, 2 runs (12 atoms, 75 k-points): 6 s (bands at 44 k-points) and 12 s (bands at 115 k-points) on 16 vCPUs.", "BoltzTraP2, band interpolation and Boltzmann transport (12 atoms, 10 bands, 135 irreducible k-points): 6 s on 4 vCPUs (AMD EPYC).", "BoltzTraP2, band interpolation and search for valleys (12 atoms, 10 bands, 135 irreducible k-points): 2 s on 4 vCPUs (AMD EPYC).", "Together these used 5.3 vCPU-minutes."]}}